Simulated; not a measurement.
{"formula": "Tl2TiBrCl5", "space_group": "I4mm", "property": "relaxed structure and formation energy", "method": {"name": "r²SCAN+rVV10", "program": "our DFT code", "known_error": "On layered crystals in our tests, it missed measured formation enthalpies by 0.08 eV per atom and volumes by 1.9% on average. Its competing phases and elements may have used any of our builds. Put on one zero, their energies agreed within 0.13 meV per atom in nine of ten, but about one magnetic run in fifty ended in another state."}, "notes": ["A learned potential took the relaxation's first steps, and DFT finished it. No distortion of lower symmetry was looked for, except any that an order of spins or orbitals brings, so the crystal may be unstable against one.", "The values with spin–orbit coupling rest on a further run, with no atom moved. All the others leave it out. In our tests on six compounds, our DFT code and VASP differed by 0.01 eV per atom on average in the coupling's effect on the formation energy.", "The hull is built from a list of measured and predicted phases of these elements, in the same method. Most of those were relaxed by a learned potential and then loosely by DFT, which in a few left the potential's cell as it was.", "In our tests the cohesive energies of 22 transition metals missed by 0.4 eV per atom on average, and a compound carries its elements' errors in proportion.", "Without spin–orbit coupling, which lowers free atoms of Tl, Pb, Bi and Po, the cohesive energy is too high.", "A label such as Cl1 counts that element's sites, in the structure's order.", "Our list of phases has no other structure of this formula, so none was compared.", "The gap of a halide in r²SCAN+rVV10 is typically 25 to 35% too narrow, by our tests."], "structure": {"cell": {"a": 6.881, "c": 9.954}, "sites": [["Tl", "4b", 0, 0.5, 0], ["Ti", "2a", 0, 0, 0.2526], ["Br", "2a", 0, 0, 0.9982], ["Cl", "2a", 0, 0, 0.4877], ["Cl", "8c", 0.2399, 0.2399, 0.2478]], "relaxed_in": "r²SCAN+rVV10", "before_relaxation": {"source": "a calculated one from the Alexandria database", "space_group": "I4mm", "cell": {"a": 7.096, "c": 10.29}, "sites": [["Tl", "4b", 0, 0.5, 0], ["Ti", "2a", 0, 0, 0.2481], ["Br", "2a", 0, 0, 0.9981], ["Cl", "2a", 0, 0, 0.4766], ["Cl", "8c", 0.234, 0.234, 0.2429]]}}, "values": {"formation_energy_eV_per_atom": -1.596, "energy_above_hull_meV_per_atom": 2, "cohesive_energy_eV_per_atom": 3.56, "band_gap_eV": 1.94, "gap_is_direct": false, "least_direct_gap_eV": 2.1, "density_g_per_cm3": 5.03, "volume_Å3_per_atom": 26.18, "magnetic_order": "none", "formation_energy_with_spin_orbit_eV_per_atom": -1.553, "band_gap_with_spin_orbit_eV": 1.87, "least_direct_gap_with_spin_orbit_eV": 2.0, "dimensions_of_bonding": 2, "is_polar": true, "nearest_neighbours_Å": {"Ti–Cl": 2.33, "Ti–Br": 2.53, "Tl–Br": 3.44}, "neighbours": {"Tl": "2 Br at 3.44 Å (179° apart)", "Ti": "5 Cl (4 at 2.33 and 1 at 2.34 Å) and 1 Br at 2.53 Å [TiCl₅Br octahedron]", "Br": "1 Ti at 2.53 Å and 4 Tl at 3.44 Å", "Cl1": "1 Ti at 2.34 Å", "Cl2": "1 Ti at 2.33 Å"}, "shortest_distances_of_other_pairs_Å": {"Tl–Cl": 3.44}, "lowest_mixture_of_other_formulas": [{"formula": "Tl2TiCl6", "space_group": "Fm-3m", "share_of_atoms": 0.833, "formation_energy_eV_per_atom": -1.675, "structure_is_from": "our own calculations"}, {"formula": "Tl2TiBr6", "space_group": "P2_1/c", "share_of_atoms": 0.167, "formation_energy_eV_per_atom": -1.214, "structure_is_from": "Alexandria"}], "energy_above_that_mixture_meV_per_atom": 2}, "notes_on_the_results": {"notes": ["The strongest bonds, judged by their lengths, form layers, and the shortest contact between those is Tl–Cl at 3.44 Å.", "The formation energy is relative to hcp Tl, ω-Ti (lower in r²SCAN+rVV10 than its usual form), solid Br₂ and Cl₂ molecules.", "The relaxed crystal is itself among the listed phases, one from Alexandria.", "No moments survive from a start with parallel spins.", "The band gap is indirect, from the zone-boundary point k = (0.5, 0.5, 0) to Γ. The least direct gap lies at Γ. Here k is in the reciprocal axes of the conventional cell."]}, "run_times": {"relaxation_and_ground_state": ["The learned potential PET-MAD, first guess at the structure, which DFT may not use (9 atoms): 8 s on 4 vCPUs (Intel Xeon).", "Our DFT code, r²SCAN+rVV10 single point, 2 runs (9 atoms): 7 s (3×3×3 k-mesh) and 14 s (75 k-points, spin-polarised) on 4 vCPUs (Intel Xeon).", "Our DFT code, r²SCAN+rVV10 relaxation (9 atoms, 75 k-points, 7 steps): 17 s on 4 vCPUs (Intel Xeon).", "Our DFT code, r²SCAN+rVV10 relaxation (9 atoms, 200 k-points, 2 steps): 9 s on 16 vCPUs (Intel Xeon).", "Our DFT code, r²SCAN+rVV10 single point with band energies, 2 runs (9 atoms, 75 k-points): 9 s (bands at 7 k-points) and 13 s (bands at 35 k-points) on 4 vCPUs (Intel Xeon).", "Our DFT code, r²SCAN+rVV10+SOC single point with band energies (9 atoms, 3×3×3 k-mesh, bands at 8 k-points): 6 s on 16 vCPUs (Intel Xeon).", "Together these used 8.5 vCPU-minutes."]}}